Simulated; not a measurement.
{"formula": "NpO2Cl2", "space_group": "Pnma", "property": "relaxed structure and formation energy", "method": {"name": "r²SCAN+U (U = 1 eV on Np)", "program": "dft", "known_error": "On 18 oxides and halides of Np and Pu in our tests, each left out of the fit of its elements' energies, it missed measured formation enthalpies by 0.04 eV per atom on average, but, partly against estimated enthalpies, it put some halides 0.05 to 0.27 too low."}, "notes": ["A learned potential took the relaxation's first steps, and DFT finished it. No distortion of lower symmetry was looked for, except any that an order of spins or orbitals brings, so the crystal may be unstable against one.", "The values with spin–orbit coupling rest on a further run, with no atom moved and the spins started along c. All the others leave it out.", "The hull is built from a list of measured and predicted phases of these elements, in the same method. Most of those were relaxed by a learned potential and then loosely by DFT, which in a few left the potential's cell as it was.", "The energies of the metals with a U, and of O₂, F₂ and Cl₂, each have a shift that is fitted to measured formation enthalpies.", "In our tests on halides, partly against estimated enthalpies, the method favoured trivalent Np too much, by up to 0.25 eV per atom, which bears on the energy above the hull.", "A label such as O1 counts that element's sites, in the structure's order.", "The formation energy is relative to Np's fitted energy, O₂'s fitted energy and Cl₂'s fitted energy.", "Our list of phases has no other structure of this formula, so none was compared.", "The moments on neptunium are the spins alone, without the orbital moment, which opposes the spin and is usually as large or larger. The real moments on neptunium, and their order, may be quite different, or they may vanish.", "Neptunium has no stable isotope, so this crystal is radioactive.", "The formation energy isn't corrected for spin–orbit coupling.", "In our tests on NpO₂ and PuO₂, the gap in r²SCAN+U was 0.9 to 1.4 eV too narrow (against the measured gaps in McCleskey et al., J. Appl. Phys. 113, 013515, 2013).", "With spin–orbit coupling a gap in r²SCAN+U is usually too narrow, so it needn't be nearer the real one than the gap without.", "r²SCAN+U can choose the wrong magnetic order, or give one to a crystal that really has none."], "caution": "Some of these results are doubtful; see the notes after them.", "values": {"formation_energy_eV_per_atom": -2.279, "energy_above_hull_meV_per_atom": 0, "band_gap_eV": 1.5, "gap_is_direct": false, "least_direct_gap_eV": 1.54, "density_g_per_cm3": 5.26, "volume_Å3_per_atom": 21.47, "magnetic_order": "antiferromagnetic", "kind_of_order_is_decided_in_this_method": true, "net_moment_μB_per_formula_unit": 0.0, "band_gap_with_spin_orbit_eV": 1.21, "dimensions_of_bonding": 3, "is_polar": false, "nearest_neighbours_Å": {"Np–O": 1.72, "Np–Cl": 2.7}, "neighbours": {"Np": "3 O (1 at 1.72, 1 at 1.79 and 1 at 2.49 Å, the nearest two 178° apart) and 4 Cl (2 at 2.70 and 2 at 2.79 Å) [distorted NpO₃Cl₄ pentagonal bipyramid]", "O1": "1 Np at 1.72 Å", "O2": "2 Np at 1.79 and 2.49 Å (170° apart)", "Cl": "2 Np at 2.70 and 2.79 Å (109° apart)"}, "lowest_mixture_of_other_formulas": [{"formula": "Np2O5", "space_group": "C2/c", "share_of_atoms": 0.467, "formation_energy_eV_per_atom": -3.232, "structure_is_from": "the Materials Project"}, {"formula": "NpOCl2", "space_group": "Pbam", "share_of_atoms": 0.267, "formation_energy_eV_per_atom": -2.686, "structure_is_by_analogy": true}, {"formula": "Cl2", "share_of_atoms": 0.267}], "energy_above_that_mixture_meV_per_atom": -54}, "structure": {"cell": {"a": 5.806, "b": 8.402, "c": 8.805}, "sites": [["Np", "4c", 0.0747, 0.25, 0.0724], ["O", "4c", 0.3038, 0.25, 0.9484], ["O", "4c", 0.3442, 0.25, 0.2926], ["Cl", "8d", 0.178, 0.5585, 0.1266]], "relaxed_in": "r²SCAN+U (U = 1 eV on Np)", "before_relaxation": {"source": "a guess, made by putting other elements into another crystal's structure, and relaxing or resizing it with learned potentials", "space_group": "Pnma", "cell": {"a": 5.889, "b": 8.407, "c": 8.881}, "sites": [["Np", "4c", 0.0639, 0.25, 0.0751], ["O", "4c", 0.3018, 0.25, 0.957], ["O", "4c", 0.3227, 0.25, 0.2959], ["Cl", "8d", 0.1635, 0.5597, 0.1313]]}}, "notes_on_the_results": {"notes": ["Through its 3 O and 4 Cl, Np shares edges with 2 Np, and corners with 2 Np.", "Occupations of the f shells' natural orbitals, out of 1 for each spin, with U = 1 eV on Np: Np, majority 1.00, 0.64, 0.31, 0.29, 0.14, 0.09, 0.03 and minority 0.60, 0.27, 0.26, 0.09, 0.07, 0.03, 0.02. These 5f orbitals are found without spin–orbit coupling, which would mix them, so the real states are combinations of them.", "The electrons with a U may settle in several states, and this is the lowest that a search found in this cell.", "The band gap is indirect, from a point near k = (0.39, 0, 0.03) to a point near k = (0.5, 0.33, 0). At their nearest, the two edges' k-points lie 0.28 Å⁻¹ apart. The least direct gap lies at a point near k = (0.39, 0.11, 0.01). Here k is in the reciprocal axes of the conventional cell."]}, "run_times": {"relaxation_and_ground_state": ["The learned potential PET-OMat, first guess at the structure, which DFT may not use (20 atoms): 10 s on 4 vCPUs (AMD EPYC).", "r²SCAN+U single point, 11 runs (20 atoms): from 53 s (24 k-points, light settings) to 4.1 min (24 k-points, spin-polarised, light settings) on 4 vCPUs (Intel Xeon), summing to 23 min.", "r²SCAN+U single point, 11 runs (spin-polarised): from 41 s to 2.4 min (both of those: 20 atoms, 90 k-points) on 16 vCPUs, summing to 16 min.", "r²SCAN+U search for the lowest filling of the orbitals, 2 runs (20 atoms, 8 k-points, spin-polarised, light settings): 47 to 67 s each on 4 vCPUs (Intel Xeon).", "r²SCAN+U relaxation (20 atoms, 24 k-points, spin-polarised, 9 steps): 4.2 min on 16 vCPUs (Intel Xeon).", "r²SCAN+U single point with band energies, 4 runs (20 atoms, spin-polarised): from 65 s (16 k-points, bands at 16 k-points) to 3.3 min (90 k-points, bands at 57 k-points) on 16 vCPUs (Intel Xeon), summing to 9.8 min.", "r²SCAN+U+SOC single point with band energies, 2 runs (20 atoms, 16 k-points): 3.1 min (bands at 16 k-points) and 21 min (with a search for the band edges over many further k-points) on 16 vCPUs.", "Together these used 16 vCPU-hours."]}}